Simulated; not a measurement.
{"formula": "Tl3ErSb2S6", "space_group": "C2/m", "property": "electric field gradients and quadrupole couplings", "method": {"name": "r²SCAN+rVV10", "program": "our DFT code", "known_error": "In our tests on 74 crystals, 83 quadrupole couplings of various elements lay typically 10% from the measured ones, and within 25% four times in five, though small ones can be far off."}, "notes": ["The gradients are for atoms at rest. Vzz is the tensor's principal value of largest size. A coupling is the size of eQVzz/h, for the isotope's tabulated quadrupole moment Q (Stone, IAEA, INDC(NDS)-0833, 2021). A site's number counts its element's sites in the structure's order.", "Spin–orbit coupling is left out, which can move the gradients at and beside Tl and Sb. In our tests it moved some heavy elements' by next to nothing, and Bi's in Bi₂Se₃ by over half.", "We haven't compared a gradient at Tl1 and Tl2 with measurement, so the known error doesn't cover it.", "Any hyperfine field from the 4f moments of Er is left out.", "The remaining notes are on the crystal's structure and ground state.", "Er is calculated as trivalent, with its 4f electrons held in the core, so their moment and levels are left out. Its PAW file is pslibrary's, regenerated with an added f projector that was set by agreement with VASP.", "Without spin–orbit coupling, a narrow gap in r²SCAN+rVV10 of a compound of Sb, Te, Hg or Tl can be too wide as well as too narrow.", "With spin–orbit coupling a gap in r²SCAN+rVV10 is usually too narrow, so it needn't be nearer the real one than the gap without.", "The ground state's values with spin–orbit coupling are our DFT code's without it, plus the changes that VASP finds in r²SCAN, since our DFT code can't add it with our PAW files that hold 4f electrons in the core."], "caution": "The crystal's structure or ground state is in some doubt; see the notes after the results.", "values": {"sites": {"Tl1": {"Vzz_1e21_V_per_m2": -8.04, "asymmetry": 0.41}, "Tl2": {"Vzz_1e21_V_per_m2": -8.02, "asymmetry": 0.22}, "Er": {"Vzz_1e21_V_per_m2": null}, "Sb": {"Vzz_1e21_V_per_m2": -0.74, "asymmetry": 0.04, "Vzz_axis": "at 57° to its shortest bond (to S)", "isotope": "121Sb", "quadrupole_coupling_size_MHz": 9.77, "highest_NQR_line_MHz": 2.93}, "S1": {"Vzz_1e21_V_per_m2": -6.88, "asymmetry": 0.08, "isotope": "33S", "quadrupole_coupling_size_MHz": 11.5, "highest_NQR_line_MHz": 5.78}, "S2": {"Vzz_1e21_V_per_m2": -6.82, "asymmetry": 0.07, "isotope": "33S", "quadrupole_coupling_size_MHz": 11.4, "highest_NQR_line_MHz": 5.73}}}, "structure": {"cell": {"a": 6.91, "b": 11.972, "c": 7.72, "beta": 107.34}, "sites": [["Tl", "2a", 0, 0, 0], ["Tl", "4g", 0, 0.3338, 0], ["Er", "2d", 0, 0.5, 0.5], ["Sb", "4h", 0, 0.1665, 0.5], ["S", "4i", 0.2377, 0, 0.7016], ["S", "8j", 0.2318, 0.3353, 0.7022]], "relaxed_in": "r²SCAN+rVV10", "starting_structure": "a calculated one from the Alexandria database"}, "ground_state": {"method": "r²SCAN+rVV10", "program": "our DFT code", "energy_above_hull_meV_per_atom": 26, "magnetic_order_without_4f_moments": "none"}, "notes_on_the_results": {"notes": ["In 10²¹ V/m², Vzz comes out as +4.82 (asymmetry 0.03) at Er. That isn't given as a value, since the 4f electrons are frozen as a round shell, which leaves out their own gradient.", "By Löwdin's projections, Sb's p orbital along the axis of Vzz holds 0.75 electrons, and the two across it 0.74 each on average. These counts move charge from anions to cations, so they compare only between sites with like neighbours, and to about 0.03 electron. In our tests an imbalance of under 0.2 electron followed the gradient poorly.", "The remaining notes are on the crystal's structure and ground state.", "The ground state's band edges weren't searched for again with spin–orbit coupling, so its gap with that may be too wide."]}, "run_times": {"this_property": ["Our DFT code, r²SCAN+rVV10 single point with electric field gradients (12 atoms, 160 k-points): 38 s on 16 vCPUs (Intel Xeon).", "Our DFT code, r²SCAN+rVV10 single point (12 atoms, 160 k-points): 48 s on 16 vCPUs (Intel Xeon).", "Together these used 23 vCPU-minutes."]}}